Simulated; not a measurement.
{"formula": "CuCdGaS3", "space_group": "Cm", "property": "surface energy and band edges", "of": {"face": "(0 1 0)", "termination": "CuCdGaS3, with CuCdGaS3 at 1.92 Å beneath it as cut"}, "method": {"name": "r²SCAN on a slab, with HSE06 for the band edges that are marked so", "program": "dft", "known_error": "In our tests on ten faces, ionisation energies were on average 0.4 eV off in HSE06 and 0.8 in r²SCAN, and up to 1.1 and 1.7 too low (MgO), and seven faces' affinities 0.3 and 0.4 eV off on average, and up to 0.9 and 1.2; the surface energy is untested."}, "notes": ["The cut breaks 3.1 Cd–S (2.53 Å), 3.1 Cu–S (2.28 Å) and 3.1 Ga–S (2.36 Å) bonds per nm², for the two new faces together.", "The slab is bare and stoichiometric. A learned potential (PET-OMat) chose its cut and starting positions, from which r²SCAN relaxed it, with its middle held. A reconstruction may have been missed.", "The remaining notes are on the crystal's structure and ground state.", "r²SCAN puts Cu's and Ag's filled d levels too high, so such a compound's gap is typically 0.6 to 1.1 eV too narrow, and can close."], "structure": {"cell": {"a": 12.859, "b": 3.847, "c": 5.548, "beta": 115.39}, "sites": [["Cu", "2a", 0, 0, 0], ["Cd", "2a", 0.3315, 0, 0.3166], ["Ga", "2a", 0.6579, 0, 0.6318], ["S", "2a", 0.1497, 0, 0.87], ["S", "2a", 0.5075, 0, 0.2279], ["S", "2a", 0.8307, 0, 0.6121]], "relaxed_in": "r²SCAN", "starting_structure": "a calculated one, made by putting other elements into a structure from the Materials Project or the Crystallography Open Database and relaxing it with the learned potential PET-OMat", "slab": {"atoms": 54, "thickness_A": 17.3, "surface_cell": {"a": 5.55, "b": 11.62, "gamma": 89.8}}}, "values": {"surface_energy_J_per_m2": 0.45, "ionisation_energy_eV": 4.99, "electron_affinity_eV": 4.42, "ionisation_energy_hse06_eV": 5.62, "electron_affinity_hse06_eV": 4.2, "gap_at_face_eV": 0.57, "tensile_surface_stress_averaged_over_directions_N_per_m": 0.3, "outer_atoms_move_out_from_slab_middle_A": {"S": {"least": -0.02, "greatest": 0.26}, "Cu": -0.55, "Ga": -0.48, "Cd": -0.38}}, "ground_state": {"method": "r²SCAN", "program": "dft", "energy_above_hull_meV_per_atom": 28, "magnetic_order": "none"}, "run_times": {"this_property": ["The learned potential PET-OMat, first guess at the structure, which DFT may not use (6 atoms): 14 s on 4 vCPUs (AMD EPYC).", "The learned potential PET-OMat, screening and relaxations of candidate slabs, 5 runs (at most 128 atoms): from 41 s (1 face) to 3.0 min (14 faces) on 16 vCPUs, summing to 6.1 min.", "r²SCAN relaxation in a fixed cell, 2 runs (8 k-points, cell with vacuum, 5 steps): 29 s (36 atoms) and 84 s (54 atoms) on 16 vCPUs (AMD EPYC).", "r²SCAN single point, 19 runs: from 12 s (12 atoms, 140 k-points) to 5.2 min (72 atoms, 54 k-points, cell with vacuum) on 16 vCPUs (AMD EPYC), summing to 25 min.", "r²SCAN single point, 7 runs: from 18 s (6 atoms, 324 k-points) to 46 s (12 atoms, 150 k-points) on 4 vCPUs, summing to 3.4 min.", "r²SCAN single point with band energies (54 atoms, 18 k-points, bands at 22 k-points, cell with vacuum): 2.7 min on 16 vCPUs (AMD EPYC).", "r²SCAN single point with band energies, 2 runs (6 atoms, bands at 1 k-point): 9 s (135 k-points) and 10 s (144 k-points) on 4 vCPUs (AMD EPYC).", "HSE06 single point with band energies (6 atoms, 135 k-points, bands at 1 k-point): 22 s on 16 vCPUs (AMD EPYC).", "HSE06 single point (36 atoms, 6 k-points, cell with vacuum): 13 min on 16 vCPUs (AMD EPYC).", "Together these used 13 vCPU-hours.", "These runs were for 7 cuts of its faces together."]}}